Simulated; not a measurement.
{"formula": "RbTl2In3Br6", "space_group": "C2/m", "property": "spin–orbit splittings at the band edges", "method": {"name": "r²SCAN with spin–orbit coupling", "program": "dft", "known_error": "In our tests on 11 semiconductors with no atom heavier than tellurium, r²SCAN's split-off energies were typically 5% under the measured ones (in Carrier and Wei, arXiv:cond-mat/0403409), while its gaps are usually too narrow, and its spin splittings have had only one test against measurement (Sakano et al., arXiv:1205.3005)."}, "notes": ["The bands, and so the gap, were made self-consistent with spin–orbit coupling, with no atom moved.", "The crystal has an inversion, which with time reversal keeps every level twofold, so no band's spins are split.", "Coordinates of k are in the reciprocal axes of the conventional cell.", "The remaining notes are on the crystal's structure and ground state.", "Without spin–orbit coupling, the gap in r²SCAN+rVV10 of a halide of Tl or Pb is typically about 10% too narrow.", "With spin–orbit coupling a gap in r²SCAN+rVV10 is usually too narrow, so it needn't be nearer the real one than the gap without."], "values": {"r²SCAN_gap_without_the_coupling_eV": 2.18, "r²SCAN_gap_with_the_coupling_eV": 2.04, "valence_top_at": "zone-boundary point k = (0.5, 0.5, 0)", "conduction_bottom_at": "zone-boundary point k = (1, 0, 0)", "valence_spin_splitting_meV": 0, "valence_spin_splitting_coefficient_α_eV_Å": 0, "conduction_spin_splitting_meV": 0, "conduction_spin_splitting_coefficient_α_eV_Å": 0}, "structure": {"cell": {"a": 20.295, "b": 4.695, "c": 9.345, "beta": 102.39}, "sites": [["Rb", "2a", 0, 0, 0], ["Tl", "4i", 0.3325, 0, 0.6514], ["In", "2c", 0, 0, 0.5], ["In", "4i", 0.333, 0, 0.1565], ["Br", "4i", 0.1664, 0, 0.6033], ["Br", "4i", 0.171, 0, 0.1034], ["Br", "4i", 0.5018, 0, 0.2572]], "relaxed_in": "r²SCAN+rVV10", "starting_structure": "a calculated one from the Alexandria database"}, "ground_state": {"method": "r²SCAN+rVV10", "program": "dft", "energy_above_hull_meV_per_atom": 60, "magnetic_order": "none"}, "notes_on_the_results": {"notes": ["Without the coupling, neither edge is a threefold level that lies clear of the other bands, so no split-off energy is given."]}, "run_times": {"this_property": ["r²SCAN single point, 2 runs (12 atoms): 12 s (25 k-points) and 26 s (96 k-points) on 4 vCPUs (Intel Xeon).", "r²SCAN single point with band energies (12 atoms, 25 k-points, bands at 62 k-points): 13 s on 16 vCPUs (Intel Xeon).", "r²SCAN single point with band energies, 2 runs (12 atoms, 25 k-points): 18 s (bands at 15 k-points) and 24 s (bands at 28 k-points) on 4 vCPUs (Intel Xeon).", "r²SCAN+SOC single point with band energies (12 atoms, 25 k-points, with a search for the band edges over many further k-points): 23 s on 16 vCPUs (Intel Xeon).", "Together these used 15 vCPU-minutes."]}}